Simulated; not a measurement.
{"formula": "NaIn2NpCl6", "space_group": "C2/m", "property": "refractive index and optical absorption", "method": {"name": "r²SCAN+rVV10 by independent particles, moved to HSE06's gap, without excitons, local fields, phonons or spin–orbit coupling", "program": "dft", "known_error": "We have no test on magnets, and in our tests on 54 other crystals with direct gaps over 1.2 eV, it missed the refractive index measured below the gap by 3% on average."}, "notes": ["In a magnet one shift for all transitions is crude, and those within an ion's own shell, which colour many such crystals, are missing. With Np, spin–orbit coupling could lower the edge by anything from almost nothing to about 1.2 eV, and no value from this spectrum is corrected for that. If p, d or f levels of Np form a band edge, spin–orbit coupling mixes them, which can brighten a weak or forbidden transition, though not one that parity forbids, and can shrink the spread between polarisations. r²SCAN+rVV10 misplaces the f levels of Np, so the transitions from or to them are unreliable.", "Spin–orbit coupling, which is left out, splits a partly filled f shell, and may change the gap and this spectrum markedly.", "The onsets share the error of HSE06's gap. We have no test on such magnets, and in our tests on four magnetic dioxides of actinides HSE06 missed the measured gap by 0.3 eV on average.", "Coordinates of k are in the reciprocal axes of the conventional cell.", "The remaining notes are on the crystal's structure and ground state.", "A partly filled 5f shell has several states in r²SCAN, and a calculation can end in one that is up to 0.1 eV per atom above the lowest, with another gap and another ranking of the magnetic orders.", "The ground state's moments on neptunium are the spins alone, without the orbital moments that spin–orbit coupling brings. The real moments on neptunium, and their order, may be quite different, or they may vanish.", "r²SCAN puts the filled 5f levels of neptunium too high and the empty ones too low, so the real gap may be much wider than r²SCAN's, as it was by 1.5 to 2 eV in our tests of three dioxides.", "With spin–orbit coupling a gap in r²SCAN+rVV10 is usually too narrow, so it needn't be nearer the real one than the gap without.", "r²SCAN+rVV10 can choose the wrong magnetic order, or give one to a crystal that really has none."], "caution": "The crystal's structure or ground state is in some doubt; see the notes after the results.", "structure": {"cell": {"a": 12.882, "b": 7.393, "c": 7.662, "beta": 126.4}, "sites": [["Na", "2a", 0, 0, 0], ["In", "4i", 0.2532, 0, 0.7806], ["Np", "2d", 0, 0.5, 0.5], ["Cl", "4i", 0.2496, 0, 0.3545], ["Cl", "8j", 0.063, 0.245, 0.8073]], "relaxed_in": "r²SCAN+rVV10", "starting_structure": "a calculated one from the Alexandria database"}, "values": {"refractive_index_at_long_wavelengths": 1.88, "electronic_permittivity": 3.54, "refractive_index_at_589_nm": 1.93, "refractive_index_at_589_nm_by_polarisation": {"nearly perpendicular to the bc plane": 1.93, "at 8° from c": 1.93, "along b": 1.94}, "birefringence_at_long_wavelengths": 0.013, "birefringence_at_589_nm": 0.018, "abbe_number": 22, "onset_of_direct_absorption_at_1_per_μm_eV": 3.75, "onset_above_band_gap_eV": 0.84, "onset_of_direct_absorption_at_10_per_μm_eV": 4.93, "direct_absorption_at_589_nm_per_μm": 0, "efficiency_of_an_ideal_solar_cell_0.5_μm_thick_by_direct_absorption_percent": 1.1}, "ground_state": {"method": "r²SCAN+rVV10", "program": "dft", "energy_above_hull_meV_per_atom": 66, "magnetic_order": "ferromagnetic", "kind_of_order_is_decided_in_this_method": false}, "notes_on_the_results": {"notes": ["Every transition is moved up by 1.23 eV, which makes the least direct gap 2.99 eV, as in HSE06. The band gap in HSE06 is 2.91 eV, and without phonons nothing is absorbed between the two.", "The transition across r²SCAN+rVV10's least direct gap, at the zone-boundary point k = (1, 0, 0), is weak: its Kane energy 2|p|²/m is 0.01 eV, as a mean over polarisations. That is summed over the 2 transitions within about 0.03 eV of the lowest. The first transition at that point whose mean Kane energy is 1 eV or more lies 1.81 eV higher.", "Direct absorption that is under 1 per μm, but can still matter in a thick piece, begins at the least direct gap of 2.99 eV.", "Some polarisation reaches 1 per μm at 3.68 eV, and at 3.98 eV all of them do, a spread of 0.30 eV. The first polarisation lies along b and the last at 59° from c, 90° apart.", "Up to 10 eV, the mean ε₂, smoothed by 0.1 eV, has peaks of 3.6 at 5.7 eV and 5.7 at 7.4 eV.", "Sunlight (AM1.5G) offers 2.4 mA/cm² above the band gap of 2.91 eV, of which a film 500 nm thick on a mirror, with no reflection at its front, absorbs 0.5 by direct transitions. With only the radiative loss of a perfect absorber with that gap, a film's efficiency would be 1.1%.", "The remaining notes are on the crystal's structure and ground state.", "The magnetic order is undecided, since the lowest states are too close to rank with confidence.", "The magnetic order is in doubt, since the runs that ranked the orders may have filled the orbitals differently."]}, "run_times": {"this_property": ["HSE06 single point with band energies, with its SCF unconverged, 2 runs (10 atoms, 3×3×3 k-mesh, bands at 7 k-points, spin-polarised): 44 to 68 s each on 16 vCPUs.", "PBEsol+U single point, 3 runs (10 atoms, 2×2×2 k-mesh, spin-polarised): 11 to 59 s each on 4 vCPUs (Intel Xeon), summing to 98 s.", "PBEsol+U search for the lowest filling of the orbitals (10 atoms, 2×2×2 k-mesh, spin-polarised, light settings): 2.4 min on 4 vCPUs (Intel Xeon).", "HSE06 single point with band energies (10 atoms, 3×3×3 k-mesh, bands at 7 k-points, spin-polarised): 8.1 min on 16 vCPUs (Intel Xeon).", "r²SCAN+rVV10 single point with independent-particle optics, 2 runs (10 atoms, 5×5×5 k-mesh, spin-polarised): 1.7 min (1 k-point for the optics, 32 empty bands) and 7.5 min (65 empty bands, k·p interpolation between the k-points) on 16 vCPUs (Intel Xeon).", "Together these used 5.4 vCPU-hours."]}}